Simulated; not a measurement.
{"step": "H in the O vacancy → the vacancy + H on a nearby anion, in a cell of charge +1", "site": "a vacancy of O", "place": "1.0 Å into the amorphous HfO₂ from interface 1, amorphous InGa₃Zn₂O₈ under amorphous HfO₂", "stack": "amorphous HfO₂ on amorphous InGa₃Zn₂O₈", "series": ["the reactions of one O vacancy (at O210, a vacancy of O) in a stack of amorphous HfO₂ on amorphous InGa₃Zn₂O₈, by the reagent", "the step H in the O vacancy → the vacancy + H on a nearby anion, in a cell of charge +1, at the O vacancy of amorphous HfO₂ in a stack of amorphous HfO₂ on amorphous InGa₃Zn₂O₈, by its depth at interface 1, amorphous InGa₃Zn₂O₈ under amorphous HfO₂", "H in the O vacancy → the vacancy + H on a nearby anion, in a cell of charge +1, at the vacancy that O210 leaves in a stack of amorphous HfO₂ on amorphous InGa₃Zn₂O₈, and in stacks made from the same glass, by the channel's share of In among In and Ga"], "model": "The clean cell has 260 atoms and is 11.0 × 11.0 Å in the plane. It repeats 14 Å of amorphous InGa₃Zn₂O₈ and 12 Å of amorphous HfO₂, with no vacuum. The periodic stack has 14 Å of amorphous InGa₃Zn₂O₈ and 12 Å of amorphous HfO₂, with two abrupt interfaces and no hydrogen. Both glasses were melted and quenched together, with walls to keep their cations from mixing, on the learned potential NEP89, and then annealed on the learned potential PET-MAD, while a restraint kept the layers from polarising along the normal. This one was chosen from 8 that r²SCAN relaxed, by their energies, gaps, built-in fields and odd coordinations. It was quenched as InGaZnO₄, and Ga then replaced half of the In, evenly in depth and on the sites with fewer neighbours. r²SCAN aged it by keeping whichever of 601 local disturbances lowered it, and relaxed its atoms and its period at a fixed area. The glass rearranged on that replacement, with atoms moving by up to 2.3 Å, so a site may have other neighbours than in the InGaZnO₄ stack. It is one model of many possible local structures.", "method": "Plane-wave PAW DFT in our DFT code, with waves that fade out about a cutoff of 510 eV and end at 561, the one k-point (¼, ¼, ¼) and 0.01 eV of Gaussian smearing. A model of springs sketched routes for this step, with its possible partners and the sides from which they meet. A learned potential followed those, and proposed 4 routes. The meta-GGA r²SCAN took a single point at each one's top, and relaxed the ends of each, with all atoms free in a fixed lattice. It ran a climbing-image nudged elastic band of five inner images on 3 of them, and the one with about the lowest top is given, with a preference for the named bonds and for low ends. The screened hybrid HSE06 then relaxed that route's ends and band again. The values in the double range-separated hybrid HISS are single points on HSE06's structures. A charge's periodic images are removed by this study's own solution of Komsa and Pasquarello's model for layered dielectrics. A band edge is the bulk's in the same functional, lined up by the potential in its layer. Every functional's start, top and end were solved with a search for lower electronic states. This is one step at one site of one model, and another mechanism can be lower. The energies have no vibrations, tunnelling or temperature.", "known_errors": "Against 10 measured activation energies of H₂'s reaction with dangling bonds and of the H's loss, with zero-point terms, HSE06 was 0.35 eV off on average (16% of their size). That missed our marks, but beat predicting no change between like cases. The others' mean misses were: HISS 0.36 eV (17%), r²SCAN 0.39 eV (18%). At the Si and Ge of a channel, its barriers counted from H₂ in the gas were on average 0.33 eV too low (21%), and its energies to free an H atom 0.48 eV too high (18%). Some of the measured barriers count from H₂ dissolved in the oxide, which could move that first error by 0.1 eV (6%) either way. Those are all in Si, SiGe, SiC or SiO₂, and no other material's, passivant's or step's energy was checked. In 162 cases drawn at random, a wider search from another seed found a top over 0.1 eV lower in r²SCAN for 11, by up to 1.05 eV (65% of its barrier). In 124 cases, VASP's r²SCAN barrier on the same structures differed by 0.01 eV on average (0.9%).", "notes": ["In r²SCAN another route's end, with the products placed otherwise, lies 0.14 eV under this one's, so the barrier from there is that much higher.", "The two paths differ in whether O136–Hf147 changes, so some of the functionals' spread may come from that."], "conventions": "The reaction energy is the end's less the start's. Each is this route's own local minimum, with the reactants or the products side by side, and their lowest form can lie well under it. Atoms keep their numbers in the clean stack, but for added ones and the site's own H, which follow those, and z runs across the layers. Each near atom is given in one periodic image, so a bond may cross the cell's edge. An IAO charge is an atom's charge in our DFT code's intrinsic atomic orbitals. This thin cell's gap is wider than the bulk's, so it can hold a carrier on atoms that it would leave in a thick layer.", "bonds_in_HSE06": {"broken": ["O89–Hf173", "O89–Hf174", "Hf161–H261", "Hf173–H261", "Hf174–H261"], "formed": ["O89–H261", "O109–Hf147"]}, "barrier_eV": {"HSE06": 2.48, "HISS": 2.69, "r²SCAN": 2.5}, "reverse_barrier_eV": {"HSE06": 0.63, "HISS": 0.75, "r²SCAN": 0.53}, "reaction_energy_eV": {"HSE06": 1.85, "HISS": 1.94, "r²SCAN": 1.97}, "agreement_of_the_functionals": {"spread_of_the_barrier": "0.21 eV, or 8% of HSE06's barrier", "all_give_the_reaction_energy_one_sign": true}, "paths": {"HSE06": {"distance_along_it_angstrom": [0.0, 1.07, 2.04, 3.17, 4.0, 5.25, 6.38], "uncorrected_energy_eV": [0.0, 0.08, 0.43, 2.48, 2.36, 1.92, 1.87], "lengths_angstrom": {"O89–Hf173": [2.63, 2.28, 2.61, 2.78, 2.53, 2.48, 2.99], "O89–Hf174": [2.3, 2.94, 3.24, 3.12, 3.35, 3.04, 2.9], "O89–H261": [2.61, 2.64, 2.33, 1.18, 0.97, 0.97, 0.97], "O109–Hf147": [3.08, 2.65, 2.48, 2.49, 2.36, 2.36, 2.41], "Hf161–H261": [2.32, 2.44, 3.05, 4.0, 4.37, 5.17, 5.45], "Hf173–H261": [2.16, 2.1, 2.0, 2.2, 2.63, 3.2, 3.83], "Hf174–H261": [1.98, 1.97, 1.95, 2.27, 2.52, 2.68, 2.78]}}, "r²SCAN": {"distance_along_it_angstrom": [0.0, 1.18, 2.07, 3.24, 3.76, 5.08, 6.22], "uncorrected_energy_eV": [0.0, 0.06, 0.33, 2.5, 2.46, 1.99, 1.98], "lengths_angstrom": {"O89–Hf173": [2.5, 2.23, 2.38, 2.59, 2.5, 2.43, 2.95], "O89–Hf174": [2.31, 3.05, 3.39, 3.21, 3.34, 3.06, 2.9], "O89–H261": [2.58, 2.65, 2.31, 1.14, 0.99, 0.98, 0.98], "O109–Hf147": [3.04, 2.57, 2.43, 2.44, 2.38, 2.37, 2.41], "O136–Hf147": [2.84, 3.17, 3.21, 3.2, 3.19, 2.81, 2.47], "Hf161–H261": [2.29, 2.45, 3.03, 3.99, 4.23, 5.13, 5.43], "Hf173–H261": [2.14, 2.08, 1.98, 2.18, 2.47, 3.15, 3.8], "Hf174–H261": [1.98, 1.97, 1.95, 2.31, 2.48, 2.67, 2.77]}}}, "hydrogen's_vibrations_in_r²SCAN": {"moving_atoms_with_all_others_held": ["H261"], "harmonic_modes_per_cm": {"start": [703, 1002, 1561], "top": ["581i", 901, 1385], "end": [748, 820, 3449]}, "zero_point_energy_to_add_eV": {"barrier": {"H": -0.061, "D": -0.043}, "reverse_barrier": {"H": -0.169, "D": -0.12}, "reaction_energy": {"H": 0.109, "D": 0.077}}}, "rates": {"about": "Estimates as (kT/h) exp(−barrier/kT), with any zero-point term above, and with no entropy or tunnelling. They are for atoms that already lie as at that end, so the supply of a reactant isn't in them. A barrier under 0.15 eV has none, nor has a path with no top between its ends, or an end that is held or that lies over a dip. The isotope ratio is from the harmonic partition functions of the modes above. An error of 0.1 eV is a factor of 18 at 125 °C, and of 6 at 400 °C.", "forward at 125 °C": {"log10_per_second": {"HSE06": -17.7, "HISS": -20.4, "r²SCAN": -18.0}, "spread_in_decades": 2.7, "rate_over_that_with_D_for_every_moving_H": 1.8}, "forward at 400 °C": {"log10_per_second": {"HSE06": -5.0, "HISS": -6.5, "r²SCAN": -5.1}, "spread_in_decades": 1.5, "rate_over_that_with_D_for_every_moving_H": 1.6}, "reverse at 125 °C": {"log10_per_second": {"HSE06": 7.1, "HISS": 5.6, "r²SCAN": 8.3}, "spread_in_decades": 2.7, "rate_over_that_with_D_for_every_moving_H": 4.6}, "reverse at 400 °C": {"log10_per_second": {"HSE06": 9.7, "HISS": 8.8, "r²SCAN": 10.4}, "spread_in_decades": 1.6, "rate_over_that_with_D_for_every_moving_H": 2.6}}, "electrons_in_HSE06": {"gap of amorphous InGa₃Zn₂O₈, eV": 2.86, "start": {"iao_charges": {"H261": -0.34, "Hf174": 1.53, "Hf173": 1.5, "Hf161": 1.61, "O89": -0.85}, "localised orbitals over the valence edge of amorphous InGa₃Zn₂O₈": [{"eV": 5.81, "spin": "both", "filling": 0.0, "largest_shares": {"Hf174": 0.12, "Hf161": 0.09, "H261": 0.07, "Hf173": 0.03}}]}, "top": {"iao_charges": {"H261": 0.07, "Hf174": 1.33, "Hf173": 1.35, "Hf161": 1.56, "O89": -0.78}, "localised orbitals over the valence edge of amorphous InGa₃Zn₂O₈": [{"eV": 2.63, "spin": "both", "filling": 1.0, "largest_shares": {"H261": 0.32, "Hf174": 0.15, "O89": 0.12, "Hf173": 0.1}}, {"eV": 5.51, "spin": "both", "filling": 0.0, "largest_shares": {"Hf161": 0.15, "Hf174": 0.14, "H261": 0.09, "Hf173": 0.07}}]}, "end": {"iao_charges": {"H261": 0.39, "Hf174": 1.25, "Hf173": 1.32, "Hf161": 1.44, "O89": -0.79}, "localised orbitals over the valence edge of amorphous InGa₃Zn₂O₈": [{"eV": 3.13, "spin": "both", "filling": 1.0, "largest_shares": {"Hf174": 0.28, "Hf173": 0.19, "Hf161": 0.16, "O229": 0.06}}, {"eV": 5.86, "spin": "both", "filling": 0.0, "largest_shares": {"Hf161": 0.19, "Hf174": 0.13, "O137": 0.05, "Hf173": 0.04}}]}}, "ends_in_HSE06": {"start": [{"atom": "H261", "bonds_angstrom": {"Hf174": 1.981, "Hf173": 2.16, "Hf161": 2.321}, "bond_angles_degrees": [110.9, 114.3, 133.6]}, {"atom": "Hf174", "bonds_angstrom": {"O201": 1.977, "O130": 1.978, "H261": 1.981, "O117": 2.065, "O257": 2.207, "O89": 2.303}}, {"atom": "Hf173", "bonds_angstrom": {"O136": 2.023, "O139": 2.036, "O64": 2.093, "O229": 2.116, "H261": 2.16, "O243": 2.229, "O89": 2.63}}, {"atom": "Hf161", "bonds_angstrom": {"O72": 1.9, "O229": 2.116, "O137": 2.118, "O213": 2.139, "O114": 2.228, "H261": 2.321}}, {"atom": "O89", "bonds_angstrom": {"Hf147": 2.146, "Hf172": 2.244, "Hf174": 2.303, "Hf173": 2.63}, "bond_angles_degrees": [89.5, 94.0, 98.7, 106.8, 126.7, 133.8]}], "end": [{"atom": "H261", "bonds_angstrom": {"O89": 0.973}}, {"atom": "Hf174", "bonds_angstrom": {"O117": 1.989, "O201": 1.996, "O130": 2.041, "O257": 2.126, "Hf173": 3.527}}, {"atom": "Hf173", "bonds_angstrom": {"O139": 2.01, "O229": 2.069, "O136": 2.072, "O64": 2.15, "O243": 2.278, "Hf174": 3.527}}, {"atom": "Hf161", "bonds_angstrom": {"O72": 1.958, "O137": 2.116, "O229": 2.138, "O114": 2.198, "O213": 2.214}}, {"atom": "O89", "bonds_angstrom": {"H261": 0.973, "Hf172": 2.172, "Hf147": 2.258}, "bond_angles_degrees": [98.4, 102.0, 109.6]}]}, "near_atoms_in_HSE06_angstrom": {"start": {"H261": [1.71, -0.49, -0.15], "O89": [-0.73, 0.33, 0.3], "Hf173": [0.58, -1.79, 1.16], "Hf174": [1.27, 1.43, 0.03], "O243": [-0.54, -0.63, 2.7], "Hf147": [-2.23, -0.38, -1.06], "O201": [1.24, 1.58, 2.0], "O130": [0.21, 2.86, -0.83], "O136": [-1.01, -2.59, 0.21], "O63": [-1.03, -1.35, -2.27], "Hf172": [-2.16, 0.56, 2.01], "O257": [1.98, 1.24, -2.06], "O139": [1.99, -1.2, 2.51], "O229": [2.06, -2.75, -0.01], "Zn55": [-0.61, -3.17, -1.61], "O91": [-2.76, 1.34, -1.79], "Ga11": [0.75, 2.52, -2.62], "O242": [-3.34, -0.47, 0.64], "Hf161": [3.45, -1.65, -1.16], "O128": [-2.43, 3.33, 0.13], "O117": [3.0, 2.5, 0.4], "O137": [4.46, -0.3, 0.11], "O64": [0.68, -3.57, 2.24], "O109": [-3.73, -2.87, -0.03], "Hf143": [-0.91, 4.54, -0.52], "O214": [-1.92, -3.3, 2.72], "Hf146": [2.13, -4.61, 1.16]}, "top, those over 0.1 Å from the start": {"H261": [0.0, 0.0, 0.0], "O89": [-1.14, 0.18, 0.24], "Hf174": [1.65, 1.55, -0.03], "Hf147": [-2.58, -0.55, -1.11], "O201": [1.36, 1.64, 1.94], "O130": [0.28, 2.81, -0.74], "O136": [-0.87, -2.78, 0.27], "O63": [-1.26, -1.46, -2.26], "Hf172": [-2.25, 0.59, 1.97], "O257": [2.06, 1.36, -2.1], "O91": [-2.86, 1.24, -1.86], "O242": [-3.7, -0.24, 0.59], "O117": [3.27, 2.61, 0.42], "O137": [4.32, -0.3, 0.12], "O64": [0.8, -3.57, 2.41], "O109": [-3.57, -2.62, -0.14]}, "end, those over 0.1 Å from the start": {"H261": [-1.15, 1.34, -0.25], "O89": [-1.11, 0.48, 0.21], "Hf173": [0.66, -1.76, 1.09], "Hf174": [1.62, 1.43, -0.06], "O243": [-0.56, -0.58, 2.62], "Hf147": [-2.53, -0.78, -1.0], "O201": [1.33, 1.56, 1.92], "O130": [0.2, 2.72, -0.76], "O136": [-1.07, -2.39, 0.15], "O63": [-1.28, -1.48, -2.36], "Hf172": [-2.26, 0.59, 2.05], "O257": [2.07, 1.4, -2.13], "O91": [-2.94, 1.1, -1.67], "O242": [-3.49, -0.49, 0.79], "Hf161": [3.38, -1.56, -1.15], "O128": [-2.39, 3.25, 0.18], "O117": [3.18, 2.59, 0.39], "O109": [-3.69, -2.73, -0.19]}}, "other_routes_in_r²SCAN": ["Its top lies 0.11 eV under the given one's.", "Its top lies 0.13 eV over the given one's."], "run_times": ["r²SCAN relaxation in our DFT code (260 atoms): 227 s on 16 vCPUs (AMD EPYC).", "r²SCAN single point with a search for lower states in our DFT code, 4 runs (260 atoms): 201 to 606 s each on 32 vCPUs (AMD EPYC).", "sketches of the reaction's routes from a model of springs: 6 s on 2 vCPUs (AMD EPYC).", "searches for saddles and their ends with a learned potential, and not DFT (260 atoms): 43 s on one shared H100.", "r²SCAN single point in our DFT code, 4 runs (260 atoms): 79 to 106 s each on 16 vCPUs (AMD EPYC, Intel Xeon).", "r²SCAN relaxation of a reaction's end in our DFT code, 8 runs (260 atoms): 253 to 380 s each on 16 vCPUs (AMD EPYC, Intel Xeon).", "r²SCAN elastic band in our DFT code, 3 runs (260 atoms): 881 to 1,021 s each on 32 vCPUs (AMD EPYC).", "HSE06 relaxation in our DFT code (260 atoms): 405 s on 32 vCPUs (AMD EPYC).", "HSE06 single point with a search for lower states in our DFT code (260 atoms): 1,134 s on 32 vCPUs (AMD EPYC).", "HSE06 relaxation of a reaction's end in our DFT code, 2 runs (260 atoms): 22 to 26 s each on one H100.", "HSE06 elastic band in our DFT code (260 atoms): 209 s on one H200.", "HSE06 single point with a search for lower states in our DFT code, 2 runs (260 atoms): 62 to 74 s each on one H200.", "HSE06 single point with a search for lower states in our DFT code (260 atoms): 77 s on one H100.", "HISS single point with a search for lower states in our DFT code, 3 runs (260 atoms): 92 to 98 s each on one H200.", "HISS single point with a search for lower states in our DFT code (260 atoms): 1,857 s on 32 vCPUs (Intel Xeon).", "r²SCAN displacements of hydrogen in our DFT code, 3 runs (260 atoms): 345 to 414 s each on 16 vCPUs (AMD EPYC)."]}